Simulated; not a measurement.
{"formula": "Ni2ZnGa", "space_group": "P4/mmm", "property": "relaxed structure and formation energy", "method": {"name": "r²SCAN", "program": "dft", "known_error": "On alloys and other crystals with few anions or none in our tests, it missed measured formation enthalpies by 0.05 eV per atom and volumes by 1.5% on average. Its competing phases and elements may have used any of our builds. Put on one zero, their energies agreed within 0.13 meV per atom in nine of ten, but about one magnetic run in fifty ended in another state."}, "notes": ["A learned potential took the relaxation's first steps, and DFT finished it. No distortion of lower symmetry was looked for, except any that an order of spins or orbitals brings, so the crystal may be unstable against one.", "The hull is built from a list of measured and predicted phases of these elements, in the same method. Most of those were relaxed by a learned potential and then loosely by DFT, which in a few left the potential's cell as it was.", "In our tests the cohesive energies of 22 transition metals missed by 0.4 eV per atom on average, and a compound carries its elements' errors in proportion.", "The states at the Fermi level are averaged over about 0.1 eV.", "The formation energy is relative to ferromagnetic fcc Ni, hcp Zn and α-Ga."], "values": {"formation_energy_eV_per_atom": -0.32, "energy_above_hull_meV_per_atom": 15, "cohesive_energy_eV_per_atom": 3.72, "band_gap_eV": 0.0, "states_at_fermi_level_per_eV_per_atom": 0.5, "unenhanced_sommerfeld_coefficient_mJ_per_K2_per_mol_of_atoms": 1.18, "density_g_per_cm3": 8.92, "volume_Å3_per_atom": 11.75, "magnetic_order": "none", "dimensions_of_bonding": 3, "is_polar": false, "nearest_neighbours_Å": {"Ni–Ga": 2.46, "Ni–Zn": 2.5}, "neighbours": {"Ni": "4 Ga at 2.46 Å, 4 Zn at 2.50 Å and 6 Ni (1 at 2.76, 4 at 2.88 and 1 at 2.89 Å)", "Zn": "8 Ni at 2.50 Å, 2 Ga at 2.83 Å and 4 Zn at 2.88 Å", "Ga": "8 Ni at 2.46 Å, 2 Zn at 2.83 Å and 4 Ga at 2.88 Å"}, "lowest_mixture_of_other_formulas": [{"formula": "Ni6Zn5Ga", "space_group": "P2/m", "share_of_atoms": 0.505, "formation_energy_eV_per_atom": -0.286, "structure_is_from": "Alexandria"}, {"formula": "Ni3ZnGa3", "space_group": "Ia-3d", "share_of_atoms": 0.277, "formation_energy_eV_per_atom": -0.393, "structure_is_from": "the Materials Project"}, {"formula": "Ni13Ga9", "space_group": "C2/m", "share_of_atoms": 0.218, "formation_energy_eV_per_atom": -0.376, "structure_is_from": "the Materials Project"}], "energy_above_that_mixture_meV_per_atom": 15}, "structure": {"cell": {"a": 2.882, "c": 5.657}, "sites": [["Ni", "2g", 0, 0, 0.2557], ["Zn", "1c", 0.5, 0.5, 0], ["Ga", "1d", 0.5, 0.5, 0.5]], "relaxed_in": "r²SCAN", "before_relaxation": {"source": "a calculated one from the Open Quantum Materials Database", "space_group": "P4/mmm", "cell": {"a": 2.884, "c": 5.862}, "sites": [["Ni", "2g", 0, 0, 0.2567], ["Zn", "1c", 0.5, 0.5, 0], ["Ga", "1d", 0.5, 0.5, 0.5]]}}, "notes_on_the_results": {"notes": ["Another structure of this formula, one from the Materials Project in space group Fm-3m, lies 13 meV per atom below the crystal. That structure has a formation energy of −0.333 eV per atom and 11.7 Å³ per atom, and is listed with 4 atoms in its primitive cell. On its own mesh of k-points, that structure's gap is zero in r²SCAN.", "No lower state came from starting with parallel or opposed spins. The first, coarse run had moments, which died in the relaxation."]}, "run_times": {"relaxation_and_ground_state": ["The learned potential PET-OMat, first guess at the structure, which DFT may not use (4 atoms): 9 s on 4 vCPUs (Intel Xeon).", "r²SCAN single point, 11 runs: from 6 s (4 atoms, 192 k-points, spin-polarised) to 15 s (8 atoms, 324 k-points, spin-polarised, light settings) on 4 vCPUs (Intel Xeon), summing to 1.8 min.", "r²SCAN relaxation, 2 runs (4 atoms, 810 k-points, spin-polarised, 7 steps): 20 to 22 s each on 4 vCPUs (Intel Xeon).", "r²SCAN relaxation (4 atoms, 4,536 k-points, 5 steps): 10 s on 16 vCPUs (Intel Xeon).", "r²SCAN single point with band energies (4 atoms, 968 k-points, bands at 369 k-points): 11 s on 4 vCPUs (Intel Xeon).", "Together these used 14 vCPU-minutes."]}}